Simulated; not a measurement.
{"formula": "BaSr2WO6", "space_group": "P2_1/c", "property": "relaxed structure and formation energy", "method": {"name": "r²SCAN", "program": "dft", "known_error": "On oxides and halides in our tests, it missed measured formation enthalpies by 0.07 eV per atom and volumes by 1% on average. Its competing phases and elements may have used any of our builds. Put on one zero, their energies agreed within 0.13 meV per atom in nine of ten, but about one magnetic run in fifty ended in another state."}, "notes": ["A learned potential took the relaxation's first steps, and DFT finished it. No distortion of lower symmetry was looked for, except any that an order of spins or orbitals brings, so the crystal may be unstable against one.", "The values with spin–orbit coupling rest on a further run, with no atom moved. All the others leave it out.", "The hull is built from a list of measured and predicted phases of these elements, in the same method. Most of those were relaxed by a learned potential and then loosely by DFT, which in a few left the potential's cell as it was.", "In our tests the cohesive energies of 22 transition metals missed by 0.4 eV per atom on average, and a compound carries its elements' errors in proportion.", "A label such as O1 counts that element's sites, in the structure's order.", "The formation energy is relative to bcc Ba, fcc Sr (ferromagnetic in r²SCAN, unlike the real metal; the moments lower that metal by about 8 meV per Sr atom), bcc W and O₂ molecules.", "Our list of phases has no other structure of this formula, so none was compared.", "In a wide-gap oxide of Ti, V, Nb, Ta, Mo or W, the gap in r²SCAN is typically 0 to 15% below the measured edge of absorption, by our tests."], "structure": {"cell": {"a": 5.848, "b": 6.309, "c": 10.252, "beta": 123.88}, "sites": [["Ba", "2a", 0, 0, 0], ["Sr", "4e", 0.2207, 0.0464, 0.733], ["W", "2d", 0.5, 0, 0.5], ["O", "4e", 0.1896, 0.1566, 0.4663], ["O", "4e", 0.262, 0.7477, 0.909], ["O", "4e", 0.4103, 0.0842, 0.295]], "relaxed_in": "r²SCAN", "before_relaxation": {"source": "a calculated one from the Alexandria database", "space_group": "P2_1/c", "cell": {"a": 5.933, "b": 6.381, "c": 10.432, "beta": 123.87}, "sites": [["Ba", "2a", 0, 0, 0], ["Sr", "4e", 0.2209, 0.043, 0.7308], ["W", "2d", 0.5, 0, 0.5], ["O", "4e", 0.1882, 0.1555, 0.4676], ["O", "4e", 0.2612, 0.7494, 0.9082], ["O", "4e", 0.4086, 0.0868, 0.2945]]}}, "values": {"formation_energy_eV_per_atom": -2.917, "energy_above_hull_meV_per_atom": 77, "cohesive_energy_eV_per_atom": 5.98, "band_gap_eV": 3.35, "gap_is_direct": false, "least_direct_gap_eV": 3.63, "density_g_per_cm3": 6.27, "volume_Å3_per_atom": 15.7, "magnetic_order": "none", "formation_energy_with_spin_orbit_eV_per_atom": -2.912, "band_gap_with_spin_orbit_eV": 3.3, "least_direct_gap_with_spin_orbit_eV": 3.58, "dimensions_of_bonding": 3, "is_polar": false, "nearest_neighbours_Å": {"W–O": 1.92, "Sr–O": 2.47, "Ba–O": 2.54}, "neighbours": {"Ba": "6 O (2 at 2.54, 2 at 2.66 and 2 at 2.71 Å) [BaO₆ octahedron, angles 78 to 102°]", "Sr": "7 O (6 at 2.47 to 2.73 and 1 at 3.12 Å) [1 more O at 3.45 Å]", "W": "6 O (2 at 1.92, 2 at 1.94 and 2 at 1.95 Å) [WO₆ octahedron]", "O1": "1 W at 1.92 Å, 3 Sr (1 at 2.47, 1 at 2.73 and 1 at 3.12 Å) and 1 Ba at 2.54 Å", "O2": "1 W at 1.95 Å, 2 Sr at 2.53 and 2.67 Å and 1 Ba at 2.71 Å", "O3": "1 W at 1.94 Å, 2 Sr at 2.47 and 2.51 Å and 1 Ba at 2.66 Å"}, "shortest_distances_of_other_pairs_Å": {"Ba–Sr": 3.48, "Sr–W": 3.51}, "lowest_mixture_of_other_formulas": [{"formula": "Sr3WO6", "space_group": "Cc", "share_of_atoms": 0.5, "formation_energy_eV_per_atom": -2.993, "structure_is_from": "the Materials Project"}, {"formula": "Ba2SrWO6", "space_group": "C2/m", "share_of_atoms": 0.5, "formation_energy_eV_per_atom": -2.995, "structure_is_from": "the Materials Project"}], "energy_above_that_mixture_meV_per_atom": 77}, "notes_on_the_results": {"notes": ["Through its 6 O, Ba shares faces with 2 Sr, edges with 2 Sr, and corners with 4 Sr and 6 W. Through its 7 O, Sr shares a face with 1 Ba, edges with 1 Ba, 3 Sr and 3 W, and corners with 2 Ba, 4 Sr and 1 W. Through its 6 O, W shares edges with 6 Sr, and corners with 6 Ba and 2 Sr.", "No moments survive from a start with parallel spins.", "The band gap is indirect, from the zone-boundary point k = (0.5, 0, 0) to Γ. The least direct gap lies at Γ. Here k is in the reciprocal axes of the conventional cell."]}, "run_times": {"relaxation_and_ground_state": ["The learned potential PET-MAD, first guess at the structure, which DFT may not use (20 atoms): 14 s on 4 vCPUs (AMD EPYC).", "r²SCAN single point, 2 runs (20 atoms): 11 s (24 k-points) and 18 s (36 k-points, spin-polarised) on 4 vCPUs (AMD EPYC).", "r²SCAN single point (20 atoms, 126 k-points): 11 s on 16 vCPUs (AMD EPYC).", "r²SCAN relaxation (20 atoms, 36 k-points, 5 steps): 7 s on 16 vCPUs (AMD EPYC).", "r²SCAN single point with band energies, 2 runs (20 atoms, 36 k-points): 11 s (bands at 36 k-points) and 13 s (bands at 92 k-points) on 16 vCPUs (AMD EPYC).", "r²SCAN single point with band energies (20 atoms, 36 k-points, bands at 11 k-points): 15 s on 4 vCPUs (AMD EPYC).", "r²SCAN+SOC single point with band energies (20 atoms, 24 k-points, bands at 12 k-points): 13 s on 16 vCPUs (AMD EPYC).", "Together these used 19 vCPU-minutes."]}}